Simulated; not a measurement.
{"formula": "La5Mo4O16", "space_group": "P1", "property": "a calculation that gave no result", "of": {"calculation": "the phonons' Boltzmann equation", "settings": {"functional": "r2SCAN+U", "temperature": 300, "grain": 100}}, "method": {"name": "the phonons' Boltzmann equation, for the crystal as relaxed in r²SCAN+U (U = 2.7 eV on Mo)", "program": "dft"}, "notes": ["The remaining notes are on the crystal's structure and ground state.", "A U works against bonds between atoms of Mo or W, and favours moments in their place. There are such bonds in this crystal, whose energy above the hull may therefore be much too high, unless the competing phases have them too.", "The gap in r²SCAN+U may be too narrow, but a U on Mo or W can also open a gap in a crystal that is really a metal.", "r²SCAN+U can choose the wrong magnetic order, or give one to a crystal that really has none.", "With a U, an order of the d orbitals can distort a crystal far more than it really does."], "caution": "Some of these results are doubtful; see the notes after them.", "structure": {"cell": {"a": 5.651, "b": 5.66, "c": 10.48, "alpha": 93.53, "beta": 93.95, "gamma": 90.07}, "sites": [["La", "1a", 0, 0, 0], ["La", "1a", 0.0288, 0.5081, 0.724], ["La", "1a", 0.4713, 0.9701, 0.3087], ["La", "1a", 0.5137, 0.0232, 0.7135], ["La", "1a", 0.9593, 0.4819, 0.2972], ["Mo", "1a", 0.4331, 0.4351, 0.1132], ["Mo", "1a", 0.4952, 0.4946, 0.5087], ["Mo", "1a", 0.5557, 0.5557, 0.9021], ["Mo", "1a", 0.9942, 0.9929, 0.5083], ["O", "1a", 0.0701, 0.0762, 0.6816], ["O", "1a", 0.1837, 0.2827, 0.4627], ["O", "1a", 0.2096, 0.2101, 0.1811], ["O", "1a", 0.2219, 0.6846, 0.1478], ["O", "1a", 0.2907, 0.7744, 0.8675], ["O", "1a", 0.2978, 0.8085, 0.5057], ["O", "1a", 0.3038, 0.3085, 0.9426], ["O", "1a", 0.4511, 0.4511, 0.7038], ["O", "1a", 0.5411, 0.5436, 0.3144], ["O", "1a", 0.6822, 0.223, 0.1494], ["O", "1a", 0.6841, 0.6795, 0.07], ["O", "1a", 0.6902, 0.1784, 0.5094], ["O", "1a", 0.7736, 0.2905, 0.8684], ["O", "1a", 0.779, 0.7825, 0.8324], ["O", "1a", 0.8106, 0.7021, 0.5502], ["O", "1a", 0.9199, 0.9158, 0.3329]], "relaxed_in": "r²SCAN+U (U = 2.7 eV on Mo)", "starting_structure": "a calculated one from the Materials Project"}, "ground_state": {"method": "r²SCAN+U", "program": "dft", "energy_above_hull_meV_per_atom": 19, "magnetic_order": "ferrimagnetic"}, "notes_on_the_results": {"notes": ["Those differ slightly, which adds to the error of any difference between the runs, and can by itself fail a check.", "The conductivity isn't settled, since in 10 of the 71 pairs of displaced supercells the electrons settled with other magnetic moments than the crystal's at rest.", "The remaining notes are on the crystal's structure and ground state.", "The crystal's relaxation began in space group P-1 with 25 atoms in the primitive cell, and didn't keep that symmetry."]}, "run_times": {"this_calculation": ["Drawing of randomly displaced supercells: 22 s on 4 vCPUs (Intel Xeon).", "r²SCAN+U single point, 142 runs (spin-polarised): from 66 s (150 atoms, 4 k-points) to 26 min (250 atoms, 6 k-points) on 16 vCPUs, summing to 16 h.", "r²SCAN+U single point, 3 runs (250 atoms, spin-polarised): from 40 min (2 k-points) to 89 min (3 k-points) on 16 vCPUs (AMD EPYC), summing to 3.5 h.", "r²SCAN+U single point (250 atoms, 2 k-points, spin-polarised): 9.2 min on 32 vCPUs (Intel Xeon).", "Together these used 324 vCPU-hours."]}}